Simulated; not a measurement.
{"formula": "Ce3RuSn6", "space_group": "Cmcm", "property": "electric field gradients and quadrupole couplings", "method": {"name": "r²SCAN", "program": "dft", "known_error": "In our tests on 74 crystals, none a known magnet or with a U, 83 quadrupole couplings lay typically 10% from the measured ones, but small ones can be far off, and in four salts with nearly degenerate d orbitals Fe's Mössbauer splittings were mostly 1.6 to 3 times too large."}, "notes": ["The gradients are for atoms at rest. Vzz is the tensor's principal value of largest size. A coupling is the size of eQVzz/h, for the isotope's tabulated quadrupole moment Q (Stone, IAEA, INDC(NDS)-0833, 2021). A site's number counts its element's sites in the structure's order.", "Spin–orbit coupling is left out, which can move the gradients at and beside Ce and Sn. In our tests it moved some heavy elements' by next to nothing, and Bi's in Bi₂Se₃ by over half.", "The gradients are those of the magnetic state, whose order, uneven filling of the orbitals or slight distortion can give a site a gradient or an asymmetry that the structure's symmetry forbids. Where it makes a site's atoms differ, the largest is given. An NQR line leaves out the hyperfine field of that order, which would split it.", "The remaining notes are on the crystal's structure and ground state.", "r²SCAN leaves the 4f electron of trivalent Ce at the Fermi level, which can make an insulator a metal. A partly filled 4f shell has several states in r²SCAN, and a calculation can end in one that is up to 0.1 eV per atom above the lowest.", "r²SCAN can give a metal moments that are too large, or that the real one lacks, and can choose the wrong order."], "caution": "Some of these results are doubtful; see the notes after them.", "values": {"sites": {"Ce1": {"Vzz_1e21_V_per_m2": null}, "Ce2": {"Vzz_1e21_V_per_m2": null}, "Ru": {"Vzz_1e21_V_per_m2": 4.73, "asymmetry": 0.23, "Vzz_axis": "along c", "isotope": "101Ru", "quadrupole_coupling_size_MHz": 52.7, "highest_NQR_line_MHz": 15.6}, "Sn1": {"Vzz_1e21_V_per_m2": 15.5, "asymmetry": 0.62}, "Sn2": {"Vzz_1e21_V_per_m2": 34.5, "asymmetry": 0.18}, "Sn3": {"Vzz_1e21_V_per_m2": -25.1, "asymmetry": 0.31}, "Sn4": {"Vzz_1e21_V_per_m2": 17.3, "asymmetry": 0.99}}}, "structure": {"cell": {"a": 4.705, "b": 16.986, "c": 13.388}, "sites": [["Ce", "4c", 0, 0.1026, 0.25], ["Ce", "8f", 0, 0.1022, 0.594], ["Ru", "4c", 0, 0.3024, 0.25], ["Sn", "4c", 0, 0.4577, 0.25], ["Sn", "4c", 0, 0.7336, 0.25], ["Sn", "8f", 0, 0.2452, 0.0681], ["Sn", "8f", 0, 0.4331, 0.5776]], "relaxed_in": "r²SCAN", "starting_structure": "a calculated one from the Materials Project"}, "ground_state": {"method": "r²SCAN", "program": "dft", "energy_above_hull_meV_per_atom": 0, "magnetic_order": "antiferromagnetic", "kind_of_order_is_decided_in_this_method": false}, "notes_on_the_results": {"notes": ["In 10²¹ V/m², Vzz comes out as −6.47 (asymmetry 0.03) at Ce1 and +3.73 (asymmetry 0.78) at Ce2. That isn't given as a value, since the f shell may be partly filled, and this calculation can't be relied on for which of its orbitals are filled.", "By Löwdin's projections, Ru's d orbitals hold 7.57 electrons, and dxy + dx²−y² − (dxz + dyz)/2 − dz² is +0.16, with z along the axis of Vzz. These counts move charge from anions to cations, so they compare only between sites with like neighbours, and to about 0.03 electron. A positive imbalance makes Vzz more positive, but uneven p orbitals, which aren't counted, often outweigh it.", "At Sn1, Sn2, Sn3 and Sn4, a coarser mesh of k-points may change the gradient by up to a quarter, or by 0.04 × 10²¹ V/m² where it is small.", "Where the asymmetry is near 1, Vzz's sign and axis say little.", "The remaining notes are on the crystal's structure and ground state.", "The magnetic order is undecided, since the lowest states are too close to rank with confidence."]}, "run_times": {"this_property": ["r²SCAN single point with electric field gradients, 2 runs (40 atoms, spin-polarised): 14 min (60 k-points) and 27 min (100 k-points) on 16 vCPUs (AMD EPYC).", "r²SCAN single point (40 atoms, 96 k-points, spin-polarised): 30 min on 16 vCPUs (AMD EPYC).", "Together these used 19 vCPU-hours."]}}